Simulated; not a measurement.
{"formula": "Ni14RhZn", "space_group": "Amm2", "property": "plasma frequency and Fermi velocity", "method": {"name": "r²SCAN", "program": "The DFT code and BoltzTraP2 26.3.1", "known_error": "In our tests on 28 metals, its plasma frequencies missed the measured ones by 13% in the median and were mostly too high, most of all in the magnets Fe and FeSn, at 1.7 and 2.6 times the measured."}, "notes": ["BoltzTraP2 interpolated the bands from 3848 irreducible k-points. The sums over the Fermi surface are at 300 K, without spin–orbit coupling. The plasma frequency is Drude's, unscreened. All electrons are taken to have one mean free path λ, which isn't calculated. Correlations that make electrons heavier are left out.", "These are the figures of the magnetic order that is given, and can change much with that order.", "The remaining notes are on the crystal's structure and ground state.", "r²SCAN can give a metal moments that are too large, or that the real one lacks, and can choose the wrong order."], "structure": {"cell": {"a": 8.141, "b": 4.972, "c": 8.637}, "sites": [["Ni", "2a", 0, 0, 0], ["Ni", "2a", 0, 0, 0.5003], ["Ni", "4c", 0.2476, 0, 0.1659], ["Ni", "4c", 0.2467, 0, 0.665], ["Ni", "4d", 0, 0.2506, 0.2489], ["Ni", "4e", 0.5, 0.2485, 0.5818], ["Ni", "8f", 0.2446, 0.2489, 0.4172], ["Rh", "2b", 0.5, 0, 0.8313], ["Zn", "2b", 0.5, 0, 0.3321]], "relaxed_in": "r²SCAN", "starting_structure": "a calculated one from the Alexandria database"}, "values": {"plasma_frequency_eV": 4.88, "rms_fermi_velocity_1e5_m_per_s": 2.94, "resistivity_times_mean_free_path_1e-16_ohm_m2": 8.37, "lowest_plasma_frequency_eV": 4.54, "highest_plasma_frequency_eV": 5.1, "resistivity_times_mean_free_path_along_best_axis_1e-16_ohm_m2": 7.6, "resistivity_times_mean_free_path_along_worst_axis_1e-16_ohm_m2": 9.91, "spin_polarisation_of_current_percent": 54}, "ground_state": {"method": "r²SCAN", "program": "dft", "energy_above_hull_meV_per_atom": 50, "magnetic_order": "ferromagnetic"}, "notes_on_the_results": {"notes": ["The plasma frequency is 5.10 eV along b, 4.97 along c and 4.54 along a, with a root mean square of 4.88.", "The resistivity times λ is 7.60 × 10⁻¹⁶ Ω m² along c, 7.95 along b and 9.91 along a, with a harmonic mean of 8.37.", "The mean plasma frequency is 4.28 eV for the majority spin and 2.35 eV for the minority spin, which add in squares. In these sums the two spins have 0.16 and 0.99 states per eV and atom, with root-mean-square velocities of 6.88 and 1.52 × 10⁵ m/s. With one relaxation time, the current's spin polarisation is 54%, in favour of the majority spin."]}, "run_times": {"this_property": ["r²SCAN single point with band energies, 34 runs (16 atoms, 1,296 k-points, spin-polarised): from 80 s (bands at 230 k-points) to 7.7 min (bands at 256 k-points) on 16 vCPUs, summing to 1.9 h.", "BoltzTraP2, band interpolation and Boltzmann transport, 4 runs (16 atoms, 32 bands): from 14 s (90 irreducible k-points) to 34 s (1,379 irreducible k-points) on 4 vCPUs (AMD EPYC), summing to 86 s.", "BoltzTraP2, band interpolation and Boltzmann transport (16 atoms, 32 bands, 3,848 irreducible k-points): 83 s on 32 vCPUs (AMD EPYC).", "Together these used 31 vCPU-hours."]}}